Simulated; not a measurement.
{"formula": "RuAs", "space_group": "Pnma", "property": "surface energy and work function", "of": {"face": "(0 0 1)", "termination": "As, with Ru at 0.86 Å beneath it as cut"}, "method": {"name": "r²SCAN on a slab", "program": "dft", "known_error": "In our r²SCAN tests on four faces of Fe and Ni, work functions were 0.25 to 1.0 eV too low, and Fe's mean surface energy matched measurement; other magnets' are untested."}, "notes": ["The slab was started in the crystal's magnetic order, and no other was tried at the face.", "The surface stress is rough: in our test on one face of a metal, it went from 0.8 to 1.9 N/m with the mesh and the thickness.", "The moments are sizes, for each element's outermost atoms, however deep those lie. Each is within a sphere whose radius is about 0.4 of its atom's shortest bond, so a change in that bond at the face changes the value by that alone.", "The cut breaks 20.9 Ru–As (2.45 to 2.58 Å) and 10.4 Ru–Ru (3.09 Å) bonds per nm², for the two new faces together.", "The slab is bare and stoichiometric. A learned potential (PET-OMat) chose its cut and starting positions, from which r²SCAN relaxed it. A reconstruction may have been missed, and no other thickness was tried.", "The remaining notes are on the crystal's structure and ground state.", "r²SCAN can give a metal moments that are too large, or that the real one lacks, and can choose the wrong order."], "caution": "The crystal's structure or ground state is in some doubt; see the notes after the results.", "structure": {"cell": {"a": 5.735, "b": 3.345, "c": 6.346}, "sites": [["Ru", "4c", 0.0028, 0.25, 0.2044], ["As", "4c", 0.3037, 0.25, 0.9304]], "relaxed_in": "r²SCAN", "starting_structure": "a calculated one from the Materials Project", "slab": {"atoms": 32, "thickness_A": 12.7, "surface_cell": {"a": 5.74, "b": 6.69, "gamma": 90.0}}}, "values": {"surface_energy_J_per_m2": 1.54, "work_function_eV": 5.05, "tensile_surface_stress_averaged_over_directions_N_per_m": 1.1, "outer_atoms_move_out_from_slab_middle_A": {"As": {"least": -0.16, "greatest": 0.17}}, "moment_within_spheres_of_topmost_atoms_μB": {"Ru": 0.01}, "their_moment_within_spheres_in_the_crystal_μB": {"Ru": 0.32}}, "ground_state": {"method": "r²SCAN", "program": "dft", "energy_above_hull_meV_per_atom": 32, "magnetic_order": "antiferromagnetic"}, "notes_on_the_results": {"notes": ["Relaxing doubles the face's cell.", "The remaining notes are on the crystal's structure and ground state.", "The ground state leaves out spin–orbit coupling, which is strong on Ru, and can change or remove the moments, and with them the order and any gap."]}, "run_times": {"this_property": ["The learned potential PET-OMat, first guess at the structure, which DFT may not use (8 atoms): 8 s on 4 vCPUs (AMD EPYC).", "The learned potential PET-OMat, screening and relaxations of candidate slabs, 4 runs (at most 96 atoms): from 38 s (1 face) to 3.4 min (13 faces) on 16 vCPUs (AMD EPYC), summing to 5.5 min.", "r²SCAN relaxation in a fixed cell, 4 runs (spin-polarised, cell with vacuum): from 77 s (16 atoms, 66 k-points, 5 steps) to 6.6 min (32 atoms, 42 k-points, 8 steps) on 16 vCPUs (AMD EPYC), summing to 14 min.", "r²SCAN single point, 7 runs (spin-polarised): from 36 s (8 atoms, 1,836 k-points) to 3.3 min (32 atoms, 90 k-points, cell with vacuum) on 16 vCPUs (AMD EPYC), summing to 13 min.", "Together these used 8.5 vCPU-hours.", "These runs were for 4 cuts of its faces together."]}}